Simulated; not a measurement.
{"formula": "Ba2LaBiO6", "space_group": "P2_1/c", "property": "spin–orbit splittings at the band edges", "method": {"name": "r²SCAN with spin–orbit coupling", "program": "dft", "known_error": "In our tests on 11 semiconductors with no atom heavier than tellurium, r²SCAN's split-off energies were typically 5% under the measured ones (in Carrier and Wei, arXiv:cond-mat/0403409), while its gaps are usually too narrow, and its spin splittings have had only one test against measurement (Sakano et al., arXiv:1205.3005)."}, "notes": ["The bands, and so the gap, were made self-consistent with spin–orbit coupling, with no atom moved.", "The crystal has an inversion, which with time reversal keeps every level twofold, so no band's spins are split.", "Coordinates of k are in the reciprocal axes of the conventional cell.", "The remaining notes are on the crystal's structure and ground state.", "The gap in r²SCAN is typically 20 to 30% too narrow, by our tests."], "values": {"r²SCAN_gap_without_the_coupling_eV": 2.66, "r²SCAN_gap_with_the_coupling_eV": 2.61, "valence_top_at": "zone-boundary point k = (0, 0.5, 0.5)", "conduction_bottom_at": "Γ", "valence_spin_splitting_meV": 0, "valence_spin_splitting_coefficient_α_eV_Å": 0, "conduction_spin_splitting_meV": 0, "conduction_spin_splitting_coefficient_α_eV_Å": 0}, "measured": ["Measured on Ba2LaBiO6 (C2/m): band gap 1.6 eV (optical absorption).", "Measured on Ba2LaBiO6 (phase not stated): optical gap 1.77 eV (powder, diffuse reflectance)."], "structure": {"cell": {"a": 6.24, "b": 6.22, "c": 10.739, "beta": 125.11}, "sites": [["Ba", "4e", 0.2582, 0.0198, 0.7514], ["La", "2a", 0, 0, 0], ["Bi", "2d", 0.5, 0, 0.5], ["O", "4e", 0.1924, 0.0138, 0.2655], ["O", "4e", 0.2808, 0.7128, 0.039], ["O", "4e", 0.3314, 0.2379, 0.0401]], "relaxed_in": "r²SCAN", "starting_structure": "a calculated one from the Alexandria database"}, "ground_state": {"method": "r²SCAN", "program": "dft", "energy_above_hull_meV_per_atom": 0, "magnetic_order": "none"}, "notes_on_the_results": {"notes": ["Without the coupling, neither edge is a threefold level that lies clear of the other bands, so no split-off energy is given."]}, "run_times": {"this_property": ["r²SCAN+SOC single point with band energies (20 atoms, 36 k-points, with a search for the band edges over many further k-points): 25 s on 16 vCPUs (AMD EPYC)."]}}